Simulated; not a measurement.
{"formula": "La2AgGa", "space_group": "P4/mmm", "property": "electric field gradients and quadrupole couplings", "method": {"name": "r²SCAN", "program": "dft", "known_error": "In our tests on 74 crystals, none a known magnet or with a U, 83 quadrupole couplings lay typically 10% from the measured ones, but small ones can be far off, and in four salts with nearly degenerate d orbitals Fe's Mössbauer splittings were mostly 1.6 to 3 times too large."}, "notes": ["The gradients are for atoms at rest. Vzz is the tensor's principal value of largest size. A coupling is the size of eQVzz/h, for the isotope's tabulated quadrupole moment Q (Stone, IAEA, INDC(NDS)-0833, 2021).", "The gradients are those of the magnetic state, whose order, uneven filling of the orbitals or slight distortion can give a site a gradient or an asymmetry that the structure's symmetry forbids. Where it makes a site's atoms differ, the largest is given. An NQR line leaves out the hyperfine field of that order, which would split it."], "caution": "Some of these results are doubtful; see the notes after them.", "values": {"sites": {"La": {"Vzz_1e21_V_per_m2": -3.89, "asymmetry": 0.0, "isotope": "139La", "quadrupole_coupling_size_MHz": 19.4, "highest_NQR_line_MHz": 4.15}, "Ag": {"Vzz_1e21_V_per_m2": 1.06, "asymmetry": 0.0}, "Ga": {"Vzz_1e21_V_per_m2": -5.15, "asymmetry": 0.0, "Vzz_axis": "along c", "isotope": "69Ga", "quadrupole_coupling_size_MHz": 21.3, "highest_NQR_line_MHz": 10.6}}}, "structure": {"cell": {"a": 3.738, "c": 7.796}, "sites": [["La", "2g", 0, 0, 0.2585], ["Ag", "1c", 0.5, 0.5, 0], ["Ga", "1d", 0.5, 0.5, 0.5]], "relaxed_in": "r²SCAN", "starting_structure": "a calculated one from the Alexandria database"}, "ground_state": {"method": "r²SCAN", "program": "dft", "energy_above_hull_meV_per_atom": 24, "magnetic_order": "ferromagnetic"}, "notes_on_the_results": {"notes": ["By Löwdin's projections, Ga's p orbital along the axis of Vzz holds 0.86 electrons, and the two across it 0.68 each on average. These counts move charge from anions to cations, so they compare only between sites with like neighbours, and to about 0.03 electron. In our tests an imbalance of under 0.2 electron followed the gradient poorly.", "At La and Ag, a coarser mesh of k-points may change the gradient by up to a quarter, or by 0.04 × 10²¹ V/m² where it is small.", "The remaining notes are on the crystal's structure and ground state.", "DFT often gives a metal weak moments that the real one lacks, so this one's may not be real."]}, "run_times": {"this_property": ["r²SCAN single point with electric field gradients, 2 runs (4 atoms, spin-polarised): 42 s (3,584 k-points) and 77 s (8,820 k-points) on 16 vCPUs (AMD EPYC).", "r²SCAN single point (4 atoms, 1,960 k-points, spin-polarised): 81 s on 4 vCPUs (AMD EPYC).", "Together these used 37 vCPU-minutes."]}}